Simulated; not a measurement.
{"reaction": "P(NMe2) → P + NMe2", "what": "Loss of NMe2 from (dimethylamido)phosphorus as a radical, in the gas", "ligands": {"NMe2": "dimethylamido"}, "about": "Each species is calculated as one uncharged molecule in vacuum, in its lowest form found, whatever its form in a real solid, liquid or vapour. Molecules are chosen to fill series, and some have never been made.", "series": ["Loss of NMe2 from M(NMe2) as a radical, in the gas", "Loss of X from PX as a radical, in the gas", "Loss of NMe2 from P(NMe2)ₙ as a radical, in the gas"], "method": {"program": "Our DFT code, in Gaussian basis sets, with all electrons and scalar relativity (X2C).", "structures": "Shapes, conformers and spins were searched with the learned potential OrbMol-v2. The lowest few of each spin were then relaxed in PBE0-D3(BJ), which also gave the harmonic vibrations. That used x2c-TZVPPall on C and H, and the energies' basis on other atoms.", "energies": "Single points on those structures, each with a search for lower electronic states, in x2c-TZVPPall (quadruple zeta from K on) with added diffuse functions, and with no counterpoise correction. Open shells are unrestricted, and so is a singlet where that lowers it. Each species has the spin that is lowest in ωB97M-V, which is the main method. ωB97M(2) is a double hybrid.", "CCSD(T)": "On restricted Hartree–Fock orbitals, in x2c-TZVPPall, plus MP2's change on going to x2c-QZVPPall with added diffuse functions. Hf to Hg instead have cc-pwCVTZ-PP and cc-pwCVQZ-PP, with core potentials. The valence is correlated, with any shells just under it, and the rest is frozen. It isn't extrapolated to a complete basis.", "ωB97M-V in PySCF": "A repeat in a second code, PySCF, on the same structures, in def2-TZVPPD, which has core potentials beyond Kr and otherwise no relativity.", "thermal_terms": "An ideal gas at 1 bar, of rigid rotors with PBE0-D3(BJ)'s unscaled harmonic vibrations. The entropy of modes under about 100 cm⁻¹ is damped by Grimme's formula. Only one conformer counts, so entropies and free energies of floppy molecules are rough. All the methods share these terms, and the spin–orbit shift.", "charges_and_bond_orders": "Intrinsic charges and spin populations come from our DFT code's own form of intrinsic atomic orbitals, and bond orders are Wiberg–Mayer indices in similar orbitals.", "spin_orbit_coupling": "Only degenerate radicals' first-order lowering is counted, from their PBE0 orbitals, or for a free atom from our DFT code's built-in PBE atom."}, "check_against_measurements": "This reaction counts as unchecked, as the check had too few cases like it. On 36 measured main-group bond enthalpies (nearly all to H, halogens or alkyls, and none of them to Ga or In), ωB97M-V is off by a mean of 10 kJ/mol (3.1%), and passes the marks that were set beforehand.", "check_of_the_search": "Of 139 random reactions that were searched again, with 2.5 times the effort and other random starts, 0 of 263 species and 2 of 32 saddles came out over 4 kJ/mol lower. The largest fall in a barrier was 41 kJ/mol (13%). The reaction enthalpies moved by a mean of 0.1 kJ/mol (0.04%). That leaves out 1 whose repeat hadn't ended.", "products_less_reactants": {"enthalpy_at_298_K_kJ_per_mol": {"ωB97M-V": 295.2, "PBE0-D3(BJ)": 277.4, "r²SCAN-D4": 264.2, "ωB97M(2)": 282.9, "CCSD(T)": 273.3, "ωB97M-V in PySCF": 295.9}, "agreement": "The 6 values agree on its sign. They span 32 kJ/mol, or 11% of ωB97M-V's.", "its_parts_kJ_per_mol": {"ωB97M-V electronic energy": 305.0, "spin–orbit shift": 0.0, "PBE0-D3(BJ) zero-point energy": -14.3, "heating to 298 K": 4.6}, "PBE0-D3(BJ)_entropy_at_298_K_J_per_mol_K": 144, "ωB97M-V_Gibbs_energy_at_1_bar_kJ_per_mol": {"298 K": 252, "500 K": 224, "700 K": 195}, "D3(BJ)_dispersion's_part_of_PBE0's_value_kJ_per_mol": 7.6}, "the_broken_bond_in_PBE0-D3(BJ)": {"ligand": "NMe2", "distances_Å": {"P–N": 1.648}, "bond_order": 1.4, "relaxed_force_constant_N_per_m": 506, "ligand's_intrinsic_charge_e": -0.07, "ligand's_Bader_charge_e": -0.61, "electronic_energy_to_part_the_unrelaxed_fragments_kJ_per_mol": 288, "their_relaxation_afterwards_kJ_per_mol": {"the rest": 0, "the ligand": -2}}, "ceilings_on_the_rate": {"method": "A rough ceiling, as no path was searched: the equilibrium constant, times the rate at which the two products would rejoin if every collision of hard spheres 5 Å across did so, and at most kT/h. A barrier to rejoining, a change of spin or the need to line up makes the real rate lower, perhaps by powers of ten. It's the forward rate alone, in the high-pressure limit, so a small molecule at a reactor's pressure can be far slower, and a surface far faster. The rates aren't checked against measurements, and an error of 10 kJ/mol changes one 8-fold at 300 °C. The methods share their entropies, whose error can be tenfold too, and isn't in the spread.", "200 °C": {"log10_of_the_rate_per_s": {"ωB97M-V": -15.2, "PBE0-D3(BJ)": -13.2, "r²SCAN-D4": -11.8, "ωB97M(2)": -13.8, "CCSD(T)": -12.8}, "spread_across_methods_in_powers_of_ten": 3.4, "in_ωB97M-V": {"set_by": "the products' parting", "ΔH_kJ_per_mol": 296, "log10_of_the_prefactor_of_exp(−ΔH/RT)_per_s": 17.5}}, "300 °C": {"log10_of_the_rate_per_s": {"ωB97M-V": -9.5, "PBE0-D3(BJ)": -7.9, "r²SCAN-D4": -6.7, "ωB97M(2)": -8.4, "CCSD(T)": -7.5}, "spread_across_methods_in_powers_of_ten": 2.8, "in_ωB97M-V": {"set_by": "the products' parting", "ΔH_kJ_per_mol": 296, "log10_of_the_prefactor_of_exp(−ΔH/RT)_per_s": 17.5}}, "400 °C": {"log10_of_the_rate_per_s": {"ωB97M-V": -5.6, "PBE0-D3(BJ)": -4.2, "r²SCAN-D4": -3.2, "ωB97M(2)": -4.6, "CCSD(T)": -3.9}, "spread_across_methods_in_powers_of_ten": 2.4, "in_ωB97M-V": {"set_by": "the products' parting", "ΔH_kJ_per_mol": 296, "log10_of_the_prefactor_of_exp(−ΔH/RT)_per_s": 17.4}}}, "species": [{"species": "P(NMe2)", "name": "(dimethylamido)phosphorus", "formula": "C2H6NP", "spin": "singlet", "⟨S²⟩_in_ωB97M-V": 0.047, "spins_tried": ["singlet", "triplet"], "electronic_energies_of_other_low_spins_over_this_one_kJ_per_mol": {"triplet": {"ωB97M-V": 20.8, "PBE0-D3(BJ)": 5.7, "r²SCAN-D4": 2.3, "ωB97M(2)": 17.9}}, "starts_relaxed": {"by the learned potential": 34, "by DFT, until clearly higher": 2}, "in_PBE0-D3(BJ)": {"bonds_to_the_centre": [{"ligand": "NMe2", "count": 1, "distances_Å": {"P–N": 1.648}, "bond_order": 1.4, "relaxed_force_constant_N_per_m": 506, "ligand's_intrinsic_charge_e": -0.07}], "centre's_charge_e": {"intrinsic": 0.07, "Bader": 0.6}, "dipole_moment_D": 2.87, "highest_filled_level_eV": -5.14, "orbital_gap_eV": 3.15, "zero_point_energy_kJ_per_mol": 217.1, "entropy_at_298_K_J_per_mol_K": 299, "strongest_harmonic_infrared_bands_[cm⁻¹,km/mol]": [[1026, 82], [1215, 23], [1483, 31], [3020, 115], [3074, 49]], "atoms_Å": "P 0.000 0.000 0.000; C 0.672 2.642 -0.177; N 1.064 1.245 -0.184; C 2.492 1.058 -0.371; H -0.403 2.716 -0.034; H 0.945 3.120 -1.124; H 1.182 3.177 0.631; H 3.049 1.551 0.432; H 2.812 1.494 -1.323; H 2.722 -0.005 -0.367"}}, {"species": "P", "name": "phosphorus atom", "formula": "P", "spin": "quartet", "⟨S²⟩_in_ωB97M-V": 3.75, "spins_tried": ["doublet", "quartet"], "electronic_energies_of_other_low_spins_over_this_one_kJ_per_mol": {"broken-symmetry doublet (a mixture of spins, with ⟨S²⟩ = 1.76 in ωB97M-V)": {"ωB97M-V": 79.4, "PBE0-D3(BJ)": 63.1, "r²SCAN-D4": 58.7, "ωB97M(2)": 92.9}}, "in_PBE0-D3(BJ)": {"centre's_intrinsic_spin_population": 3.0, "dipole_moment_D": 0.0, "highest_filled_level_eV": -7.52, "orbital_gap_eV": 4.86, "zero_point_energy_kJ_per_mol": 0.0, "entropy_at_298_K_J_per_mol_K": 163, "atoms_Å": "P 0.000 0.000 0.000"}}, {"species": "NMe2", "name": "dimethylaminyl radical", "formula": "C2H6N", "smiles": "C[N]C", "spin": "doublet", "⟨S²⟩_in_ωB97M-V": 0.754}], "run_times": ["search over shapes, conformers and spins, with the learned potential OrbMol-v2, 2 runs (9 to 10 atoms): 11 to 26 s each on 4 vCPUs (AMD EPYC).", "PBE0-D3(BJ) relaxations and vibrations, in our DFT code, 3 runs (1 to 10 atoms): 12 to 166 s each on 4 vCPUs (AMD EPYC).", "single points in four functionals, with PBE0's charges and bond orders, in our DFT code, 5 runs (1 to 10 atoms): 9 to 70 s each on 4 vCPUs (AMD EPYC).", "CCSD(T) in a triple-zeta basis, and MP2 in a quadruple-zeta one, in our DFT code, 2 runs (9 to 10 atoms): 28 to 36 s each on 8 vCPUs (AMD EPYC).", "CCSD(T) in a triple-zeta basis, and MP2 in a quadruple-zeta one, in our DFT code (1 atoms): 5 s on 4 vCPUs (AMD EPYC).", "PBE0-D3(BJ) single points of the two unrelaxed fragments, in our DFT code (1 atoms): 5 s on 4 vCPUs (AMD EPYC)."]}